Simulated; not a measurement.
{"formula": "K4SrBr6", "space_group": "R-3c", "property": "refractive index and optical absorption", "method": {"name": "r²SCAN+rVV10 by independent particles, moved to HSE06's gap, without excitons, local fields, phonons or spin–orbit coupling", "program": "dft", "known_error": "In our tests on 54 crystals with direct gaps over 1.2 eV, it missed the refractive index measured below the gap by 3% on average, while Abbe numbers were about a quarter too high, and absorption near the edge was often only half the measured."}, "notes": ["The onsets rest on HSE06's gap, which is too narrow in such halides, and leave out excitons, which lower a real edge and so take back part of that error. In our tests on five, that gap lay from 1.5 eV under the measured edge of absorption to 0.3 above it.", "The remaining notes are on the crystal's structure and ground state.", "The gap of a halide in r²SCAN+rVV10 is typically 25 to 35% too narrow, by our tests."], "caution": "Some of these results are doubtful; see the notes after them.", "values": {"refractive_index_at_long_wavelengths": 1.66, "electronic_permittivity": 2.77, "refractive_index_at_589_nm": 1.69, "birefringence_at_long_wavelengths": 0.003, "birefringence_at_589_nm": 0.003, "abbe_number": 36, "onset_of_direct_absorption_at_1_per_μm_eV": 5.55, "onset_above_band_gap_eV": 0.08, "onset_of_direct_absorption_at_10_per_μm_eV": 6.35, "direct_absorption_at_589_nm_per_μm": 0, "efficiency_of_an_ideal_solar_cell_0.5_μm_thick_by_direct_absorption_percent": 0.0}, "structure": {"cell": {"a": 12.945, "c": 15.802}, "sites": [["K", "6a", 0, 0, 0.25], ["K", "18e", 0.3793, 0, 0.25], ["Sr", "6b", 0, 0, 0], ["Br", "36f", 0.0326, 0.2009, 0.3896]], "relaxed_in": "r²SCAN+rVV10", "starting_structure": "a calculated one from the Alexandria database"}, "ground_state": {"method": "r²SCAN+rVV10", "program": "dft", "energy_above_hull_meV_per_atom": 37, "magnetic_order": "none"}, "notes_on_the_results": {"notes": ["Every transition is moved up by 0.61 eV, which makes the least direct gap 5.51 eV, as in HSE06. The band gap in HSE06 is 5.47 eV, and without phonons nothing is absorbed between the two.", "The transition across r²SCAN+rVV10's least direct gap, at Γ, is allowed: its Kane energy 2|p|²/m is 5.52 eV, as a mean over polarisations (6.9 across c and 2.8 along c). That is summed over the 3 transitions within about 0.03 eV of the lowest.", "The polarisations' onsets lie close together: their spread, from where one reaches 1 per μm to where all do, is 0.04 eV.", "Up to 13 eV, the mean ε₂, smoothed by 0.1 eV, has peaks of 3.7 at 7.5 eV and 4.0 at 9.1 eV.", "Spin–orbit coupling, which is left out, narrows the least direct gap by 0.15 eV, and may move the onsets by as much."]}, "run_times": {"this_property": ["HSE06 single point with band energies (22 atoms, 2×2×2 k-mesh, bands at 1 k-point): 29 s on 16 vCPUs (Intel Xeon).", "r²SCAN+rVV10 single point with independent-particle optics (22 atoms, 3×3×3 k-mesh, 228 bands, k·p interpolation between the k-points): 2.3 min on 4 vCPUs (Intel Xeon).", "r²SCAN+rVV10 single point with independent-particle optics (22 atoms, 3×3×3 k-mesh, 1 k-point for the optics, 80 empty bands): 48 s on 4 vCPUs (Intel Xeon).", "Together these used 20 vCPU-minutes."]}}